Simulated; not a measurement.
{"reaction": "SnEt4 + H2O → SnEt3(OH) + C2H6", "what": "Exchange of Et in tetraethyltin with H2O, in the gas", "ligands": {"Et": "ethyl", "OH": "hydroxo"}, "about": "Each species is calculated as one uncharged molecule in vacuum, in its lowest form found, whatever its form in a real solid, liquid or vapour. Molecules are chosen to fill series, and some have never been made.", "series": ["Exchange of Et in MEt4 with H2O, in the gas", "Exchange of X in SnX4 with H2O, in the gas", "Exchange of Et in SnEt4 with a co-reactant, in the gas"], "method": {"program": "The DFT code, in Gaussian basis sets, with all electrons and scalar relativity (X2C).", "structures": "Shapes, conformers and spins were searched with the learned potential OrbMol-v2. The lowest few of each spin were then relaxed in PBE0-D3(BJ), which also gave the harmonic vibrations. That used x2c-TZVPPall on C and H, and the energies' basis on other atoms.", "energies": "Single points on those structures, each with a search for lower electronic states, in x2c-TZVPPall (quadruple zeta from K on) with added diffuse functions, and with no counterpoise correction. Open shells are unrestricted, and so is a singlet where that lowers it. Each species has the spin that is lowest in ωB97M-V, which is the main method. ωB97M(2) is a double hybrid.", "CCSD(T)": "On restricted Hartree–Fock orbitals, in x2c-TZVPPall, plus MP2's change on going to x2c-QZVPPall with added diffuse functions. Hf to Hg instead have cc-pwCVTZ-PP and cc-pwCVQZ-PP, with core potentials. The valence is correlated, with any shells just under it, and the rest is frozen. It isn't extrapolated to a complete basis.", "thermal_terms": "An ideal gas at 1 bar, of rigid rotors with PBE0-D3(BJ)'s unscaled harmonic vibrations. The entropy of modes under about 100 cm⁻¹ is damped by Grimme's formula. Only one conformer counts, so entropies and free energies of floppy molecules are rough. All the methods share these terms, and the spin–orbit shift.", "charges_and_bond_orders": "Intrinsic charges and spin populations come from the DFT code's own form of intrinsic atomic orbitals, and bond orders are Wiberg–Mayer indices in similar orbitals.", "spin_orbit_coupling": "Its shift is that of self-consistent two-component PBE0, in a triple-zeta basis with spin–orbit core potentials on heavy atoms. A light degenerate radical has its first-order lowering instead, and a free F, Cl or Br atom has its hydride's shift plus that lowering (an atom's from the DFT code's built-in PBE atom)."}, "check_against_measurements": "This reaction counts as unchecked, as the check had too few cases like it. On 30 measured exchange enthalpies (nearly all the mean, per ligand, of replacing all of a centre's halides, methyls or hydrides with HF or water), ωB97M-V is off by a mean of 5 kJ/mol (11%), and passes the marks that were set beforehand.", "check_of_the_search": "Of 139 random reactions that were searched again, with 2.5 times the effort and other random starts, 0 of 263 species and 2 of 32 saddles came out over 4 kJ/mol lower. The largest fall in a barrier was 41 kJ/mol (13%). The reaction enthalpies moved by a mean of 0.1 kJ/mol (0.04%). That leaves out 1 whose repeat hadn't ended.", "products_less_reactants": {"enthalpy_at_298_K_kJ_per_mol": {"ωB97M-V": -53.8, "PBE0-D3(BJ)": -50.0, "r²SCAN-D4": -62.3, "ωB97M(2)": -55.6, "CCSD(T)": -50.7}, "agreement": "The 5 values agree on its sign. They span 12 kJ/mol, or 23% of ωB97M-V's.", "its_parts_kJ_per_mol": {"ωB97M-V electronic energy": -55.1, "spin–orbit shift": 0.2, "PBE0-D3(BJ) zero-point energy": 3.3, "heating to 298 K": -2.1}, "PBE0-D3(BJ)_entropy_at_298_K_J_per_mol_K": 26, "ωB97M-V_Gibbs_energy_at_1_bar_kJ_per_mol": {"298 K": -61, "500 K": -67, "700 K": -72}, "D3(BJ)_dispersion's_part_of_PBE0's_value_kJ_per_mol": 8.9}, "barrier": {"path": "One step, in the reactant's spin, in which one molecule of the co-reactant binds to the centre, and passes a hydrogen to the leaving ligand's donor atom. No other mechanism was searched, and one may be faster. Any complex of the two reactants isn't calculated here. Where a Lewis acid meets a base such as NH3 or H2O, the barrier from their complex can be higher by 100 kJ/mol or more.", "search": "It's the lowest found in 40 tries with the learned potential OrbMol-v2, refined in PBE0-D3(BJ). Only the potential's own saddle, which lies close by, was followed downhill to both sides.", "check_against_measurements": "This kind of step is unchecked, as the check had no such case. A check on 9 measured activation energies (of β-hydride elimination from alkyls of B, Al and Ga, and of the decay of SiH4, Si2H6 and GeH4) missed its marks, as only 5 gave a saddle in PBE0. With ωB97M-V added for such saddles, 9 of the same cases give one, and ωB97M-V is off by a mean of 10 kJ/mol (6.3%), and most on Si2H6, whose saddle lies under its products. Its changes between like molecules are 83% off, and too few are clear for a verdict.", "from_the_separate_reactants_to_the_saddle_without_tunnelling": {"enthalpy_at_298_K_kJ_per_mol": {"ωB97M-V": 137.0, "PBE0-D3(BJ)": 129.0, "r²SCAN-D4": 113.6, "ωB97M(2)": 141.8, "CCSD(T)": 145.0}, "agreement": "The 5 values agree on its sign. They span 31 kJ/mol, or 23% of ωB97M-V's.", "its_parts_kJ_per_mol": {"ωB97M-V electronic energy": 146.5, "spin–orbit shift": 0.1, "PBE0-D3(BJ) zero-point energy": -4.0, "heating to 298 K": -5.6}, "PBE0-D3(BJ)_entropy_at_298_K_J_per_mol_K": -153, "ωB97M-V_Gibbs_energy_at_1_bar_kJ_per_mol": {"298 K": 183, "500 K": 213, "700 K": 241}, "D3(BJ)_dispersion's_part_of_PBE0's_value_kJ_per_mol": -10.8}, "saddle_in_PBE0-D3(BJ)": {"imaginary_wavenumber_cm⁻¹": 1376, "breaking": [{"bond": "O–H", "length_Å": 1.222, "order": 0.39}, {"bond": "Sn–C", "length_Å": 2.566, "order": 0.32}], "forming": [{"bond": "C–H", "length_Å": 1.4, "order": 0.41}, {"bond": "Sn–O", "length_Å": 2.269, "order": 0.32}], "moving_hydrogen's_intrinsic_charge_e": 0.29, "centre's_intrinsic_charge_e": 1.27, "atoms_Å": "Sn 0.000 0.000 0.000; C -0.826 2.878 -0.731; C -1.203 1.780 0.254; H 0.216 3.187 -0.610; H -1.442 3.772 -0.599; H -0.946 2.555 -1.767; H -2.256 1.505 0.147; H -1.062 2.106 1.286; C -1.553 -0.408 -2.679; C -0.132 -0.405 -2.139; H -2.159 -1.196 -2.224; H -2.062 0.539 -2.486; H -1.577 -0.572 -3.760; H 0.373 -1.350 -2.344; H 0.461 0.381 -2.617; C 0.761 -3.184 0.072; C -0.582 -2.488 0.235; H 1.294 -3.239 1.024; H 1.417 -2.658 -0.628; H 0.658 -4.207 -0.302; H -1.231 -3.101 0.877; H -1.123 -2.428 -0.711; C 2.188 1.156 1.816; C 2.042 0.222 0.625; H 1.583 0.813 2.657; H 3.227 1.216 2.153; H 1.867 2.172 1.574; H 2.613 0.574 -0.238; H 2.412 -0.778 0.862; O -0.604 -0.650 2.088; H -0.686 -1.563 1.281; H -1.460 -0.360 2.413"}}, "rates": {"method": "Transition-state theory for this one path, with no tunnelling or recrossing, for a free precursor molecule in 100 Pa of the co-reactant. It's capped where the step or its reverse would outrun the collisions of hard spheres 5 Å across. Where the two bind by over about 90 kJ/mol, most of the precursor can be held as their complex, and reacts more slowly than this. It's the forward rate alone, in the high-pressure limit, so a small molecule at a reactor's pressure can be far slower, and a surface far faster. The rates aren't checked against measurements, and an error of 10 kJ/mol changes one 8-fold at 300 °C. The methods share their entropies, whose error can be tenfold too, and isn't in the spread.", "200 °C": {"log10_of_the_rate_per_s": {"ωB97M-V": -13.0, "PBE0-D3(BJ)": -12.1, "r²SCAN-D4": -10.4, "ωB97M(2)": -13.6, "CCSD(T)": -13.9}, "spread_across_methods_in_powers_of_ten": 3.5, "in_ωB97M-V": {"set_by": "the saddle", "ΔH_kJ_per_mol": 138, "log10_of_the_prefactor_of_exp(−ΔH/RT)_per_s": 2.2}}, "300 °C": {"log10_of_the_rate_per_s": {"ωB97M-V": -10.3, "PBE0-D3(BJ)": -9.5, "r²SCAN-D4": -8.1, "ωB97M(2)": -10.7, "CCSD(T)": -11.0}, "spread_across_methods_in_powers_of_ten": 2.9, "in_ωB97M-V": {"set_by": "the saddle", "ΔH_kJ_per_mol": 138, "log10_of_the_prefactor_of_exp(−ΔH/RT)_per_s": 2.3}}, "400 °C": {"log10_of_the_rate_per_s": {"ωB97M-V": -8.3, "PBE0-D3(BJ)": -7.7, "r²SCAN-D4": -6.5, "ωB97M(2)": -8.6, "CCSD(T)": -8.9}, "spread_across_methods_in_powers_of_ten": 2.4, "in_ωB97M-V": {"set_by": "the saddle", "ΔH_kJ_per_mol": 139, "log10_of_the_prefactor_of_exp(−ΔH/RT)_per_s": 2.5}}}, "species": [{"species": "SnEt4", "name": "tetraethyltin", "formula": "C8H20Sn", "spin": "singlet", "starts_relaxed": {"by the learned potential": 40, "by DFT, until clearly higher": 3}, "in_PBE0-D3(BJ)": {"bonds_to_the_centre": [{"ligand": "Et", "count": 4, "distances_Å": {"Sn–C": 2.161}, "bond_order": 0.86, "relaxed_force_constant_N_per_m": 202, "ligand's_intrinsic_charge_e": -0.28}], "angles_degrees": {"C–Sn–C": [108, 109, 110, 112]}, "centre's_charge_e": {"intrinsic": 1.11, "Bader": 1.55}, "dipole_moment_D": 0.03, "highest_filled_level_eV": -7.01, "orbital_gap_eV": 6.74, "zero_point_energy_kJ_per_mol": 681.1, "entropy_at_298_K_J_per_mol_K": 516, "strongest_harmonic_infrared_bands_[cm⁻¹,km/mol]": [[669, 87], [1038, 55], [3029, 195], [3092, 158], [3114, 140]], "atoms_Å": "Sn 0.000 0.000 0.000; C -1.065 2.888 -0.118; C -1.427 1.544 0.500; H -0.091 3.241 0.231; H -1.796 3.664 0.127; H -1.010 2.829 -1.208; H -2.412 1.213 0.160; H -1.484 1.618 1.588; C -1.350 -0.264 -2.760; C 0.045 -0.176 -2.154; H -1.900 -1.130 -2.383; H -1.946 0.620 -2.525; H -1.319 -0.353 -3.850; H 0.637 -1.059 -2.410; H 0.587 0.685 -2.551; C 0.560 -2.944 0.727; C -0.543 -1.904 0.870; H 1.483 -2.620 1.215; H 0.803 -3.134 -0.321; H 0.280 -3.903 1.171; H -0.784 -1.736 1.922; H -1.464 -2.246 0.392; C 1.925 0.664 2.313; C 1.931 0.560 0.794; H 1.644 -0.283 2.781; H 2.906 0.941 2.710; H 1.213 1.416 2.662; H 2.223 1.509 0.339; H 2.660 -0.182 0.458"}}, {"species": "H2O", "name": "water", "formula": "H2O", "smiles": "O", "spin": "singlet"}, {"species": "SnEt3(OH)", "name": "triethyl(hydroxo)tin", "formula": "C6H16OSn", "spin": "singlet", "starts_relaxed": {"by the learned potential": 32, "by DFT, until clearly higher": 3}, "in_PBE0-D3(BJ)": {"bonds_to_the_centre": [{"ligand": "Et", "count": 3, "distances_Å": {"Sn–C": 2.157}, "bond_order": 0.84, "relaxed_force_constant_N_per_m": 203, "ligand's_intrinsic_charge_e": -0.28}, {"ligand": "OH", "count": 1, "distances_Å": {"Sn–O": 1.993}, "bond_order": 0.71, "relaxed_force_constant_N_per_m": 289, "ligand's_intrinsic_charge_e": -0.52}], "angles_degrees": {"C–Sn–C": [111, 113, 116], "C–Sn–O": [103, 105, 108]}, "centre's_charge_e": {"intrinsic": 1.32, "Bader": 1.76}, "dipole_moment_D": 2.15, "highest_filled_level_eV": -7.03, "orbital_gap_eV": 6.64, "zero_point_energy_kJ_per_mol": 544.9, "entropy_at_298_K_J_per_mol_K": 503, "strongest_harmonic_infrared_bands_[cm⁻¹,km/mol]": [[587, 92], [809, 90], [3034, 127], [3096, 78], [3120, 81]], "atoms_Å": "Sn 0.000 0.000 0.000; C -2.862 -0.047 1.131; C -2.146 -0.008 -0.213; H -3.949 -0.065 1.012; H -2.586 -0.932 1.710; H -2.620 0.826 1.743; H -2.432 0.878 -0.786; H -2.412 -0.876 -0.821; C 0.053 -3.030 0.439; C 0.671 -1.768 1.024; H 0.291 -3.132 -0.622; H -1.037 -3.025 0.529; H 0.414 -3.931 0.942; H 0.432 -1.665 2.086; H 1.760 -1.791 0.946; C 0.273 3.047 -0.094; C 0.762 1.869 0.736; H 0.548 2.930 -1.145; H -0.815 3.146 -0.051; H 0.698 3.992 0.254; H 1.852 1.798 0.712; H 0.475 1.973 1.785; O 0.786 -0.125 -1.827; H 0.139 -0.300 -2.509"}}, {"species": "C2H6", "name": "ethane", "formula": "C2H6", "smiles": "CC", "spin": "singlet"}], "run_times": ["search over shapes, conformers and spins, with the learned potential OrbMol-v2, 4 runs (3 to 29 atoms): 12 to 296 s each on 4 vCPUs (AMD EPYC, Intel Xeon).", "PBE0-D3(BJ) relaxations and vibrations, in the DFT code (29 atoms): 379 s on 16 vCPUs (AMD EPYC).", "single points in four functionals, with PBE0's charges and bond orders, in the DFT code, 2 runs (29 to 32 atoms): 142 to 145 s each on 16 vCPUs (AMD EPYC).", "PBE0-D3(BJ) relaxations and vibrations, in the DFT code, 2 runs (3 to 8 atoms): 7 to 12 s each on 4 vCPUs (AMD EPYC).", "single points in four functionals, with PBE0's charges and bond orders, in the DFT code, 2 runs (3 to 8 atoms): 13 to 19 s each on 4 vCPUs (AMD EPYC).", "PBE0-D3(BJ) relaxations and vibrations, in the DFT code (24 atoms): 489 s on 8 vCPUs (Intel Xeon).", "single points in four functionals, with PBE0's charges and bond orders, in the DFT code (24 atoms): 160 s on 8 vCPUs (AMD EPYC).", "PBE0 single points without and with spin–orbit coupling, in the DFT code, 3 runs (24 to 32 atoms): 22 to 31 s each on 8 vCPUs (AMD EPYC).", "CCSD(T) in a triple-zeta basis, and MP2 in a quadruple-zeta one, in the DFT code, 2 runs (29 to 32 atoms): 36 to 61 s each on one H100.", "PBE0 single points without and with spin–orbit coupling, in the DFT code, 2 runs (3 to 8 atoms): 3 to 5 s each on 4 vCPUs (AMD EPYC).", "CCSD(T) in a triple-zeta basis, and MP2 in a quadruple-zeta one, in the DFT code, 2 runs (3 to 8 atoms): 3 to 8 s each on 4 vCPUs (AMD EPYC).", "CCSD(T) in a triple-zeta basis, and MP2 in a quadruple-zeta one, in the DFT code (24 atoms): 467 s on 32 vCPUs (AMD EPYC).", "search for the saddle point, with the learned potential OrbMol-v2 (32 atoms): 1,154 s on 4 vCPUs (AMD EPYC).", "PBE0-D3(BJ) saddle search and vibrations, in the DFT code (32 atoms): 180 s on 16 vCPUs (AMD EPYC)."]}